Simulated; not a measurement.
{"formula": "RbHg2", "space_group": "Imma", "property": "surface energy and work function", "of": {"face": "(0 0 1)", "termination": "2 Hg, with Rb at 1.02 Å beneath it as cut"}, "method": {"name": "r²SCAN on a slab", "program": "dft", "known_error": "In our r²SCAN tests, work functions were 0.2 eV too low on average and up to 0.7 (37 faces of 16 crystals), and five elements' mean surface energies within 21% of measurement; compounds' are untested."}, "notes": ["The surface stress is rough: in our test on one face of a metal, it went from 0.8 to 1.9 N/m with the mesh and the thickness.", "The cut breaks 17.8 Rb–Hg (3.71 to 3.95 Å), 8.9 Hg–Hg (3.12 Å) and 4.5 Rb–Rb (4.53 Å) bonds per nm², for the two new faces together.", "The slab is bare and stoichiometric. A learned potential (PET-OMat) chose its cut and starting positions, from which r²SCAN relaxed it. A reconstruction may have been missed, and no other thickness was tried.", "The values leave out spin–orbit coupling."], "caution": "Some of these results are doubtful; see the notes after them.", "values": {"surface_energy_J_per_m2": 0.3, "work_function_eV": 2.92, "tensile_surface_stress_averaged_over_directions_N_per_m": 0.0, "outer_atoms_move_out_from_slab_middle_A": {"Hg": -0.12}}, "structure": {"cell": {"a": 5.357, "b": 8.371, "c": 9.297}, "sites": [["Rb", "4e", 0, 0.25, 0.0537], ["Hg", "8h", 0, 0.0629, 0.6637]], "relaxed_in": "r²SCAN", "starting_structure": "a calculated one from the Materials Project", "slab": {"atoms": 18, "thickness_A": 13.9, "surface_cell": {"a": 5.36, "b": 8.37, "gamma": 90.0}}}, "ground_state": {"method": "r²SCAN", "program": "dft", "energy_above_hull_meV_per_atom": 0, "magnetic_order": "none"}, "notes_on_the_results": {"notes": ["The atoms of so soft a crystal can stay where the learned potential left them, with forces under the limit, so the outer atoms' moves are unsure.", "Another cut of this face gives 0.25 J/m².", "The remaining notes are on the crystal's structure and ground state.", "Learned potentials relaxed some other structures of this formula and put them higher, and DFT didn't calculate them, so one may still be lower."]}, "run_times": {"this_property": ["The learned potential PET-OMat, first guess at the structure, which DFT may not use (6 atoms): 10 s on 4 vCPUs (AMD EPYC).", "The learned potential PET-OMat, screening and relaxations of candidate slabs, 3 runs (at most 112 atoms): from 28 s (1 face) to 2.4 min (12 faces) on 16 vCPUs, summing to 3.5 min.", "r²SCAN relaxation in a fixed cell, 6 runs (18 atoms, cell with vacuum): from 21 s (35 k-points, 4 steps) to 40 s (49 k-points, 7 steps) on 16 vCPUs (AMD EPYC), summing to 2.8 min.", "r²SCAN single point, 8 runs: from 12 s (6 atoms, 11×11×11 k-mesh) to 31 s (18 atoms, 121 k-points, cell with vacuum) on 16 vCPUs (AMD EPYC), summing to 3.1 min.", "r²SCAN single point (6 atoms, 896 k-points): 65 s on 4 vCPUs (Intel Xeon).", "Together these used 2.6 vCPU-hours.", "These runs were for 6 cuts of its faces together."]}}